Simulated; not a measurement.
{"formula": "NiSnF4", "space_group": "P-1", "property": "electric field gradients and quadrupole couplings", "method": {"name": "r²SCAN+U (U = 2.4 eV on Ni)", "program": "our DFT code", "known_error": "In our tests on 74 crystals, none a known magnet or with a U, 83 quadrupole couplings lay typically 10% from the measured ones, but small ones can be far off, and in four salts with nearly degenerate d orbitals Fe's Mössbauer splittings were mostly 1.6 to 3 times too large."}, "notes": ["The gradients are for atoms at rest. Vzz is the tensor's principal value of largest size. A coupling is the size of eQVzz/h, for the isotope's tabulated quadrupole moment Q (Stone, IAEA, INDC(NDS)-0833, 2021). A site's number counts its element's sites in the structure's order.", "Spin–orbit coupling is left out, which can move the gradients at and beside Sn. In our tests it moved some heavy elements' by next to nothing, and Bi's in Bi₂Se₃ by over half.", "The gradients are those of the magnetic state, whose order, uneven filling of the orbitals or slight distortion can give a site a gradient or an asymmetry that the structure's symmetry forbids. Where it makes a site's atoms differ, the largest is given. An NQR line leaves out the hyperfine field of that order, which would split it.", "The remaining notes are on the crystal's structure and ground state.", "In our tests on five chlorides and bromides, the gap in r²SCAN with a U was up to 1.5 eV too narrow. We have tested no fluoride, whose gap may be several eV too narrow.", "r²SCAN+U can choose the wrong magnetic order, or give one to a crystal that really has none."], "caution": "Some of these results are doubtful; see the notes after them.", "structure": {"cell": {"a": 4.989, "b": 5.419, "c": 6.609, "alpha": 73.2, "beta": 70.74, "gamma": 89.8}, "sites": [["Ni", "1a", 0, 0, 0], ["Ni", "1e", 0.5, 0.5, 0], ["Sn", "2i", 0.2326, 0.7323, 0.57], ["F", "2i", 0.0181, 0.9698, 0.3072], ["F", "2i", 0.1855, 0.4514, 0.3014], ["F", "2i", 0.2354, 0.3476, 0.8818], ["F", "2i", 0.3484, 0.8292, 0.8785]], "relaxed_in": "r²SCAN+U (U = 2.4 eV on Ni)", "starting_structure": "a calculated one from the Alexandria database"}, "values": {"sites": {"Ni1": {"Vzz_1e21_V_per_m2": 1.41, "asymmetry": 0.35, "Vzz_axis": "at 87° to its shortest bond (to F)", "isotope": "61Ni", "quadrupole_coupling_size_MHz": 5.54, "highest_NQR_line_MHz": 2.83}, "Ni2": {"Vzz_1e21_V_per_m2": -2.02, "asymmetry": 0.95, "Vzz_axis": "towards a neighbouring F", "isotope": "61Ni", "quadrupole_coupling_size_MHz": 7.92, "highest_NQR_line_MHz": 4.51}, "Sn": {"Vzz_1e21_V_per_m2": -18.5, "asymmetry": 0.27}, "F1": {"Vzz_1e21_V_per_m2": -7.56, "asymmetry": 0.16}, "F2": {"Vzz_1e21_V_per_m2": 8.51, "asymmetry": 0.79}, "F3": {"Vzz_1e21_V_per_m2": -7.61, "asymmetry": 0.79}, "F4": {"Vzz_1e21_V_per_m2": 7.19, "asymmetry": 0.62}}}, "ground_state": {"method": "r²SCAN+U", "program": "our DFT code", "energy_above_hull_meV_per_atom": 20, "magnetic_order": "antiferromagnetic"}, "notes_on_the_results": {"notes": ["By Löwdin's projections, Ni1's d orbitals hold 8.18 electrons, and dxy + dx²−y² − (dxz + dyz)/2 − dz² is 0.00, with z along the axis of Vzz; Ni2's d orbitals hold 8.18 electrons, and dxy + dx²−y² − (dxz + dyz)/2 − dz² is 0.00, with z along the axis of Vzz. These counts move charge from anions to cations, so they compare only between sites with like neighbours, and to about 0.03 electron. A positive imbalance makes Vzz more positive, but uneven p orbitals, which aren't counted, often outweigh it.", "The gradient at Ni1 and Ni2 is less sure than the known error says. In our repeats of gradients over 0.3 × 10²¹ V/m² that passed our other checks, our DFT code's and VASP's sizes differed by over a quarter at 17 of 48 sites of Ni and 12 of 44 of Ir, against 4% of all others.", "Where the asymmetry is near 1, Vzz's sign and axis say little."]}, "run_times": {"this_property": ["Our DFT code, r²SCAN+U single point with electric field gradients (24 atoms, 144 k-points, spin-polarised): 46 s on 16 vCPUs (AMD EPYC).", "Our DFT code, r²SCAN+U single point (24 atoms, 144 k-points, spin-polarised): 58 s on 16 vCPUs (AMD EPYC).", "Together these used 28 vCPU-minutes."]}}